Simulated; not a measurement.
{"series": "Ions by the loss of Me from MMe(NEt2), in the gas", "what_changes": "the central atom, M", "about": "These values are gathered from the members' own records, and the series may have further members that aren't given here. A pair of members is compared in the methods that have both. The methods disagree on it if two put it in opposite orders, each by more than any stated margin, and it's otherwise too close to tell if one is within that margin. Signs are counted likewise. A percentage is null where the mean size is within the margin. Agreement between methods doesn't show that they're right.", "quantities": [{"quantity": "the threshold at 0 K of dissociative attachment, with the electron on what is lost, in eV", "methods_and_checks": ["A threshold is the least energy that an electron has to bring for the parts at rest, with no barrier or resonance calculated, and a negative one means that the step gives out energy. Single points in PySCF, in a triple-zeta basis with diffuse functions (quadruple zeta for CCSD(T)), on ωB97X-D3(BJ) structures, with a shared spin–orbit shift and, unless the value is vertical, zero-point energy. A member may never have been made. Each ion has the lowest form that any start reached. Other isomers weren't searched for, and may lie lower. Thresholds of attachment aren't checked against measurements."], "members": [{"member": "e⁻ + ZnMe(NEt2) → Zn(NEt2) + CH3⁻", "ωB97M-V": 3.26, "PBE0-D3(BJ)": 3.26, "r²SCAN-D4": 3.19, "B2GP-PLYP-D3(BJ)": 3.26}, {"member": "e⁻ + BMe(NEt2) → B(NEt2) + CH3⁻", "ωB97M-V": 2.76, "PBE0-D3(BJ)": 3.21, "r²SCAN-D4": 3.21, "B2GP-PLYP-D3(BJ)": 2.97, "CCSD(T)": 2.75}, {"member": "e⁻ + AlMe(NEt2) → Al(NEt2) + CH3⁻", "ωB97M-V": 1.49, "PBE0-D3(BJ)": 1.81, "r²SCAN-D4": 1.89, "B2GP-PLYP-D3(BJ)": 1.7, "CCSD(T)": 1.61}, {"member": "e⁻ + GaMe(NEt2) → Ga(NEt2) + CH3⁻", "ωB97M-V": 1.0, "PBE0-D3(BJ)": 1.19, "r²SCAN-D4": 1.2, "B2GP-PLYP-D3(BJ)": 1.1, "CCSD(T)": 1.03}, {"member": "e⁻ + InMe(NEt2) → In(NEt2) + CH3⁻", "ωB97M-V": 0.73, "PBE0-D3(BJ)": 0.84, "r²SCAN-D4": 0.83, "B2GP-PLYP-D3(BJ)": 0.69, "CCSD(T)": 0.66}, {"member": "e⁻ + SiMe(NEt2) → Si(NEt2) + CH3⁻", "ωB97M-V": 3.11, "PBE0-D3(BJ)": 3.05, "r²SCAN-D4": 2.94, "B2GP-PLYP-D3(BJ)": 3.04, "CCSD(T)": 3.02}, {"member": "e⁻ + SeMe(NEt2) → Se(NEt2) + CH3⁻", "ωB97M-V": 2.15, "PBE0-D3(BJ)": 2.22, "r²SCAN-D4": 2.07, "B2GP-PLYP-D3(BJ)": 2.14, "CCSD(T)": 2.16}, {"member": "e⁻ + TeMe(NEt2) → Te(NEt2) + CH3⁻", "ωB97M-V": 2.01, "PBE0-D3(BJ)": 2.09, "r²SCAN-D4": 1.92, "B2GP-PLYP-D3(BJ)": 2.0, "CCSD(T)": 1.99}], "agreement": {"margin": 0.05, "all methods": {"on_each_member's_sign": {"agree": 8, "disagree": 0}, "on_each_pair's_order": {"agree": 25, "disagree": 1, "too_close_to_tell": 2}}, "PBE0-D3(BJ) against ωB97M-V": {"on_each_member's_sign": {"agree": 8, "disagree": 0}, "on_each_pair's_order": {"agree": 26, "disagree": 1, "too_close_to_tell": 1}, "mean_difference": 0.145, "mean_absolute_difference_as_percent_of_the_mean_size": 7.8, "mean_absolute_difference_in_changes_between_members_as_percent_of_their_mean_size": 17.3}, "r²SCAN-D4 against ωB97M-V": {"on_each_member's_sign": {"agree": 8, "disagree": 0}, "on_each_pair's_order": {"agree": 25, "disagree": 1, "too_close_to_tell": 2}, "mean_difference": 0.0925, "mean_absolute_difference_as_percent_of_the_mean_size": 9.4, "mean_absolute_difference_in_changes_between_members_as_percent_of_their_mean_size": 24.2}, "B2GP-PLYP-D3(BJ) against ωB97M-V": {"on_each_member's_sign": {"agree": 8, "disagree": 0}, "on_each_pair's_order": {"agree": 28, "disagree": 0}, "mean_difference": 0.0488, "mean_absolute_difference_as_percent_of_the_mean_size": 3.9, "mean_absolute_difference_in_changes_between_members_as_percent_of_their_mean_size": 11.0}, "CCSD(T) against ωB97M-V": {"on_each_member's_sign": {"agree": 7, "disagree": 0}, "on_each_pair's_order": {"agree": 21, "disagree": 0}, "mean_difference": -0.00429, "mean_absolute_difference_as_percent_of_the_mean_size": 2.6, "mean_absolute_difference_in_changes_between_members_as_percent_of_their_mean_size": 7.6}}}, {"quantity": "the threshold at 0 K of dissociative ionisation, in eV", "methods_and_checks": ["A threshold is the least energy that an electron has to bring for the parts at rest, with no barrier or resonance calculated, and a negative one means that the step gives out energy. Single points in PySCF, in a triple-zeta basis with diffuse functions (quadruple zeta for CCSD(T)), on ωB97X-D3(BJ) structures, with a shared spin–orbit shift and, unless the value is vertical, zero-point energy. A member may never have been made. Each ion has the lowest form that any start reached. Other isomers weren't searched for, and may lie lower. The check that follows covers only the members that are marked as within it. On 16 measured thresholds of dissociative ionisation (of halomethanes, three hydrides and three carbonyls), ωB97M-V is off by a mean of 0.25 eV (2.1%), which passes the limit of 3% that was set beforehand, as do its trends."], "members": [{"member": "e⁻ + ZnMe(NEt2) → Zn(NEt2)⁺ + CH3 + 2 e⁻", "note": "In ωB97M-V the form found of Zn(NEt2)⁺ lies 1.62 eV above Zn and NEt2⁺ (rearranged), so it's at best metastable, and a loose complex of those would be lower.", "ωB97M-V": 10.41, "PBE0-D3(BJ)": 10.14, "r²SCAN-D4": 10.03, "B2GP-PLYP-D3(BJ)": 10.3}, {"member": "e⁻ + BMe(NEt2) → B(NEt2)⁺ + CH3 + 2 e⁻", "ωB97M-V": 10.83, "PBE0-D3(BJ)": 10.77, "r²SCAN-D4": 10.61, "B2GP-PLYP-D3(BJ)": 10.79, "CCSD(T)": 10.86}, {"member": "e⁻ + AlMe(NEt2) → Al(NEt2)⁺ + CH3 + 2 e⁻", "ωB97M-V": 9.21, "PBE0-D3(BJ)": 9.21, "r²SCAN-D4": 9.11, "B2GP-PLYP-D3(BJ)": 9.21, "CCSD(T)": 9.35}, {"member": "e⁻ + GaMe(NEt2) → Ga(NEt2)⁺ + CH3 + 2 e⁻", "ωB97M-V": 8.25, "PBE0-D3(BJ)": 8.22, "r²SCAN-D4": 8.22, "B2GP-PLYP-D3(BJ)": 8.31, "CCSD(T)": 8.44}, {"member": "e⁻ + InMe(NEt2) → In(NEt2)⁺ + CH3 + 2 e⁻", "ωB97M-V": 7.53, "PBE0-D3(BJ)": 7.39, "r²SCAN-D4": 7.36, "B2GP-PLYP-D3(BJ)": 7.4, "CCSD(T)": 7.58}, {"member": "e⁻ + SiMe(NEt2) → Si(NEt2)⁺ + CH3 + 2 e⁻", "ωB97M-V": 9.05, "PBE0-D3(BJ)": 9.1, "r²SCAN-D4": 9.0, "B2GP-PLYP-D3(BJ)": 9.04, "CCSD(T)": 9.18}, {"member": "e⁻ + SeMe(NEt2) → Se(NEt2)⁺ + CH3 + 2 e⁻", "ωB97M-V": 9.72, "PBE0-D3(BJ)": 9.67, "r²SCAN-D4": 9.42, "B2GP-PLYP-D3(BJ)": 9.51, "CCSD(T)": 9.6}, {"member": "e⁻ + TeMe(NEt2) → Te(NEt2)⁺ + CH3 + 2 e⁻", "note": "The triplet of Te(NEt2)⁺ lies too close to its singlet to be sure of its spin. In ωB97M-V, Te(NEt2)⁺ is a mixture of spins (⟨S²⟩ is 0.25, against 0.00 for a pure singlet), and no energy is corrected for that.", "ωB97M-V": 9.39, "PBE0-D3(BJ)": 9.27, "r²SCAN-D4": 9.01, "B2GP-PLYP-D3(BJ)": 9.2, "CCSD(T)": 9.25}], "agreement": {"margin": 0.05, "all methods": {"on_each_member's_sign": {"agree": 8, "disagree": 0}, "on_each_pair's_order": {"agree": 26, "disagree": 1, "too_close_to_tell": 1}}, "PBE0-D3(BJ) against ωB97M-V": {"on_each_member's_sign": {"agree": 8, "disagree": 0}, "on_each_pair's_order": {"agree": 28, "disagree": 0}, "mean_difference": -0.0775, "mean_absolute_difference_as_percent_of_the_mean_size": 1.0, "mean_absolute_difference_in_changes_between_members_as_percent_of_their_mean_size": 8.9}, "r²SCAN-D4 against ωB97M-V": {"on_each_member's_sign": {"agree": 8, "disagree": 0}, "on_each_pair's_order": {"agree": 26, "disagree": 1, "too_close_to_tell": 1}, "mean_difference": -0.204, "mean_absolute_difference_as_percent_of_the_mean_size": 2.2, "mean_absolute_difference_in_changes_between_members_as_percent_of_their_mean_size": 13.2}, "B2GP-PLYP-D3(BJ) against ωB97M-V": {"on_each_member's_sign": {"agree": 8, "disagree": 0}, "on_each_pair's_order": {"agree": 27, "disagree": 0, "too_close_to_tell": 1}, "mean_difference": -0.0788, "mean_absolute_difference_as_percent_of_the_mean_size": 1.0, "mean_absolute_difference_in_changes_between_members_as_percent_of_their_mean_size": 9.1}, "CCSD(T) against ωB97M-V": {"on_each_member's_sign": {"agree": 7, "disagree": 0}, "on_each_pair's_order": {"agree": 20, "disagree": 1}, "mean_difference": 0.04, "mean_absolute_difference_as_percent_of_the_mean_size": 1.3, "mean_absolute_difference_in_changes_between_members_as_percent_of_their_mean_size": 12.2}}}, {"quantity": "the threshold at 0 K of dissociative attachment, with the electron on what remains, in eV", "methods_and_checks": ["A threshold is the least energy that an electron has to bring for the parts at rest, with no barrier or resonance calculated, and a negative one means that the step gives out energy. Single points in PySCF, in a triple-zeta basis with diffuse functions (quadruple zeta for CCSD(T)), on ωB97X-D3(BJ) structures, with a shared spin–orbit shift and, unless the value is vertical, zero-point energy. A member may never have been made. Each ion has the lowest form that any start reached. Other isomers weren't searched for, and may lie lower. Thresholds of attachment aren't checked against measurements."], "members": [{"member": "e⁻ + ZnMe(NEt2) → Zn(NEt2)⁻ + CH3", "ωB97M-V": 1.97, "PBE0-D3(BJ)": 1.92, "r²SCAN-D4": 1.8, "B2GP-PLYP-D3(BJ)": 1.93}, {"member": "e⁻ + InMe(NEt2) → In(NEt2)⁻ + CH3", "ωB97M-V": 0.73, "PBE0-D3(BJ)": 0.6, "r²SCAN-D4": 0.48, "B2GP-PLYP-D3(BJ)": 0.6, "CCSD(T)": 0.62}, {"member": "e⁻ + SiMe(NEt2) → Si(NEt2)⁻ + CH3", "note": "The singlet of Si(NEt2)⁻ lies too close to its triplet to be sure of its spin.", "ωB97M-V": 3.09, "PBE0-D3(BJ)": 2.73, "r²SCAN-D4": 2.51, "B2GP-PLYP-D3(BJ)": 2.91, "CCSD(T)": 2.92}, {"member": "e⁻ + SeMe(NEt2) → Se(NEt2)⁻ + CH3", "ωB97M-V": 0.73, "PBE0-D3(BJ)": 0.76, "r²SCAN-D4": 0.55, "B2GP-PLYP-D3(BJ)": 0.67, "CCSD(T)": 0.65}, {"member": "e⁻ + TeMe(NEt2) → Te(NEt2)⁻ + CH3", "ωB97M-V": 0.41, "PBE0-D3(BJ)": 0.43, "r²SCAN-D4": 0.23, "B2GP-PLYP-D3(BJ)": 0.38, "CCSD(T)": 0.34}], "agreement": {"margin": 0.05, "all methods": {"on_each_member's_sign": {"agree": 5, "disagree": 0}, "on_each_pair's_order": {"agree": 9, "disagree": 0, "too_close_to_tell": 1}}, "PBE0-D3(BJ) against ωB97M-V": {"on_each_member's_sign": {"agree": 5, "disagree": 0}, "on_each_pair's_order": {"agree": 9, "disagree": 0, "too_close_to_tell": 1}, "mean_difference": -0.098, "mean_absolute_difference_as_percent_of_the_mean_size": 8.5, "mean_absolute_difference_in_changes_between_members_as_percent_of_their_mean_size": 14.1}, "r²SCAN-D4 against ωB97M-V": {"on_each_member's_sign": {"agree": 5, "disagree": 0}, "on_each_pair's_order": {"agree": 9, "disagree": 0, "too_close_to_tell": 1}, "mean_difference": -0.272, "mean_absolute_difference_as_percent_of_the_mean_size": 19.6, "mean_absolute_difference_in_changes_between_members_as_percent_of_their_mean_size": 13.5}, "B2GP-PLYP-D3(BJ) against ωB97M-V": {"on_each_member's_sign": {"agree": 5, "disagree": 0}, "on_each_pair's_order": {"agree": 9, "disagree": 0, "too_close_to_tell": 1}, "mean_difference": -0.088, "mean_absolute_difference_as_percent_of_the_mean_size": 6.3, "mean_absolute_difference_in_changes_between_members_as_percent_of_their_mean_size": 5.9}, "CCSD(T) against ωB97M-V": {"on_each_member's_sign": {"agree": 4, "disagree": 0}, "on_each_pair's_order": {"agree": 5, "disagree": 0, "too_close_to_tell": 1}, "mean_difference": -0.107, "mean_absolute_difference_as_percent_of_the_mean_size": 8.7, "mean_absolute_difference_in_changes_between_members_as_percent_of_their_mean_size": 4.1}}}]}